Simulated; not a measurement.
{"formula": "LaYO3", "space_group": "P2_1/m", "property": "lattice thermal conductivity", "of": {"temperature_K": 300}, "method": {"name": "the phonons' Boltzmann equation with three-phonon, four-phonon and isotope scattering, and wave-like tunnelling between branches, on forces from r²SCAN", "program": "The DFT code, phono3py 4.13 and FourPhonon 1.3, with our own scripts for the force constants", "known_error": "In our test of r²SCAN near 300 K on 44 crystals that are bonded in three dimensions, it lay typically 13% above single crystals' measured values and 50% above polycrystals', and one in ten was off by a factor of 2."}, "notes": ["The crystal is taken as perfectly ordered, and any mixing of its elements on one kind of site, as in a solid solution, would usually lower the conductivity, and greatly if their masses differ widely.", "The conductivity is a mean over directions, for the perfect lattice as it is at 0 K, whether or not that survives to this temperature.", "The force constants were fitted to the forces in 142 randomly displaced supercells, with Born charges found by perturbation theory with r²SCAN.", "The strongest bonds set the cubic forces' share, which says little of a loosely held atom.", "The carriers' medians are weighted by the heat that each mode carries, and that of the free path needn't be the product of the other two. These medians follow whichever modes still carry the heat, so more scattering can raise them.", "Branches are counted from the lowest at each wavevector.", "The phonons' mesh has 945 wavevectors, and a listed mode's share of the heat is that of all its equivalent wavevectors together. The modes nearest Γ also stand for the longer waves that the mesh misses, so their shares, and those of the lowest frequencies, depend on the mesh.", "Tunnelling between branches is in the conductivity, and is left out of the shares of the heat and of the medians.", "The grains' walls are taken to scatter every phonon. The values by axis within one grain have the bulk crystal's tunnelling.", "Wavevectors q are in the reciprocal axes of the conventional cell.", "The remaining notes are on the crystal's structure and ground state.", "The gap in r²SCAN is typically 20 to 30% too narrow, by our tests."], "caution": "The crystal's structure or ground state is in some doubt; see the notes after the results.", "values": {"conductivity_W_per_m_K": 5.9, "conductivity_by_axis_W_per_m_K": {"a": 4.4, "b": 7.3, "c": 5.9}, "principal_conductivities_W_per_m_K": [4.3, 6.2, 7.3], "isotopically_pure_conductivity_W_per_m_K": 5.9, "conductivity_in_100_nm_grains_W_per_m_K": 3.5, "conductivity_by_axis_within_one_100_nm_grain_W_per_m_K": {"a": 2.7, "b": 4.7, "c": 3.1}, "frequency_below_which_heat_is_carried_in_100_nm_grains_cm-1": {"50%": 72, "90%": 270}, "percent_of_heat_by_the_lowest_three_branches_in_100_nm_grains": 63, "lattice_thermal_diffusivity_mm2_per_s": 3.2, "isochoric_heat_capacity_MJ_per_m3_K": 1.84, "heat_carriers": {"median_free_path_nm": 54, "median_speed_km_per_s": 2.9, "median_lifetime_ps": 18, "percent_of_heat_capacity_that_carries_half_the_heat": 0.71}, "frequency_below_which_heat_is_carried_cm-1": {"50%": 47, "90%": 173}, "percent_of_heat_by_frequency_cm-1": {"0 to 50": 54, "50 to 100": 26, "100 to 150": 9, "150 to 200": 3, "200 to 250": 2, "250 to 300": 2, "over 300": 5}, "percent_of_heat_by_branch": {"1": 27, "2": 36, "3": 14, "4": 4, "5": 3, "6": 2, "7 to 30": 14}, "modes_that_carry_the_most_heat": [{"branch": 2, "at": "q = (0, 0, 1/7)", "equivalent_wavevectors": 2, "frequency_cm-1": 21, "speed_km_per_s": 3.5, "lifetime_ps": 320, "percent_of_heat": 5.9}, {"branch": 2, "at": "q = (0, 1/15, 0)", "equivalent_wavevectors": 2, "frequency_cm-1": 21, "speed_km_per_s": 3.7, "lifetime_ps": 200, "percent_of_heat": 4.0}, {"branch": 1, "at": "q = (1/9, 1/15, 0)", "equivalent_wavevectors": 4, "frequency_cm-1": 25, "speed_km_per_s": 3.2, "lifetime_ps": 130, "percent_of_heat": 3.3}, {"branch": 1, "at": "q = (1/9, 0, 0)", "equivalent_wavevectors": 2, "frequency_cm-1": 14, "speed_km_per_s": 3.3, "lifetime_ps": 180, "percent_of_heat": 3.2}, {"branch": 2, "at": "q = (1/9, 1/15, 0)", "equivalent_wavevectors": 4, "frequency_cm-1": 27, "speed_km_per_s": 3.2, "lifetime_ps": 100, "percent_of_heat": 2.6}, {"branch": 2, "at": "q = (1/9, 1/15, −1/7)", "equivalent_wavevectors": 4, "frequency_cm-1": 31, "speed_km_per_s": 3.1, "lifetime_ps": 68, "percent_of_heat": 1.6}, {"branch": 3, "at": "q = (0, 0, 1/7)", "equivalent_wavevectors": 2, "frequency_cm-1": 33, "speed_km_per_s": 5.6, "lifetime_ps": 32, "percent_of_heat": 1.5}, {"branch": 3, "at": "q = (0, 1/15, 1/7)", "equivalent_wavevectors": 4, "frequency_cm-1": 47, "speed_km_per_s": 5.5, "lifetime_ps": 18, "percent_of_heat": 1.3}], "heat_capacity_weighted_anharmonic_linewidth_percent_of_frequency": 2.2, "cubic_forces_at_classical_thermal_displacements_percent_of_harmonic": 14, "four_phonon_percent_of_heat_carrying_phonons_scattering": 5, "tunnelling_percent_of_conductivity": 4}, "structure": {"cell": {"a": 5.818, "b": 3.965, "c": 8.258, "beta": 100.87}, "sites": [["La", "2e", 0.2248, 0.25, 0.3928], ["Y", "2e", 0.3946, 0.25, 0.833], ["O", "2e", 0.0651, 0.25, 0.6587], ["O", "2e", 0.4341, 0.25, 0.1156], ["O", "2e", 0.5532, 0.25, 0.6183]], "relaxed_in": "r²SCAN", "starting_structure": "a calculated one from the Alexandria database"}, "ground_state": {"method": "r²SCAN", "program": "dft", "energy_above_hull_meV_per_atom": 97, "magnetic_order": "none"}, "notes_on_the_results": {"notes": ["The direction of the lowest principal value lies 12° from a.", "The conductivity would be 6% higher without four-phonon scattering, and 1% lower in the relaxation-time approximation.", "Our own correction for the longest sound waves, which phono3py's mesh samples poorly, gives 14% of the conductivity.", "Tunnelling isn't calculated again for the mean values without four-phonon scattering, with one isotope of each element and in grains, but is held at 0.23 W/(m K).", "By the fitted force constants, the lowest optical mode at Γ is 93 cm⁻¹, moving the atoms mostly along a, with 49% of its kinetic energy on Y, 33% on La and 19% on O; and the lowest mode of the waves that double the cell, at q = (0, 0, 1/2), is 30 cm⁻¹, moving the atoms mostly along a, with 60% of its kinetic energy on La, 23% on Y and 17% on O. Under 40 cm⁻¹ the fit can be off by tens of cm⁻¹, and can hide a weak instability.", "A separate calculation of its harmonic spectrum, by frozen waves, found no imaginary mode at its own wavevectors.", "The remaining notes are on the crystal's structure and ground state.", "Another structure of this formula, one from the Materials Project in space group Pnma, lies 81 meV per atom below the crystal."]}, "run_times": {"this_property": ["Drawing of randomly displaced supercells: 2 s on 4 vCPUs (AMD EPYC).", "r²SCAN single point, 112 runs: from 14 s (30 atoms, 2×2×2 k-mesh) to 31 s (50 atoms, 4 k-points) on 4 vCPUs (AMD EPYC), summing to 42 min.", "r²SCAN single point, 34 runs (50 atoms): from 9 s (6 k-points) to 20 s (2×2×2 k-mesh) on 16 vCPUs (AMD EPYC), summing to 6.6 min.", "r²SCAN DFPT permittivity and Born charges with their ground state (10 atoms, 48 k-points, further k-points of its own for the field's response): 15 s on 16 vCPUs (AMD EPYC).", "phono3py and FourPhonon, phonon Boltzmann transport with three-phonon scattering and randomly sampled four-phonon processes, after a fit of force constants to given forces (10 atoms, 945 three-phonon q-points): 4.5 min on 16 vCPUs (Intel Xeon).", "Together these used 5.8 vCPU-hours."]}}